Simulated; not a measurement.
{"formula": "AuPO4", "space_group": "C2/c", "property": "surface energy and band edges", "of": {"face": "(1 1 0)", "terminations": ["half a plane of O, with O at 0.15 Å, O at 0.63 Å, P at 0.75 Å, Au at 1.09 Å, P at 1.44 Å, O at 1.56 Å, O at 2.04 Å, 2 O at 2.21 Å and Au at 3.39 Å beneath it as cut", "half a plane of O, with Au at 1.16 Å, 2 O at 2.34 Å and O at 2.51 Å beneath it as cut"]}, "method": {"name": "r²SCAN on a slab, with HSE06 for the band edges that are marked so", "program": "dft", "known_error": "We haven't tested such a face's values against measurement."}, "notes": ["The cut leaves half of one plane on each side, and a face that ends in a whole plane can have very different values.", "The cut breaks 2.7 Au–O (1.98 Å) and 2.7 P–O (1.55 Å) bonds per nm², for the two new faces together.", "The slab's two sides differ, so its energy and stress are their means, and any pair of numbers is in the order of the terminations.", "The slab is bare and stoichiometric. A learned potential (PET-OMat) chose its cut and starting positions, from which r²SCAN relaxed it, with its middle held. A reconstruction may have been missed.", "The values leave out spin–orbit coupling.", "The remaining notes are on the crystal's structure and ground state.", "In our tests on compounds of Rh, Ir, Pd, Pt or Au with oxygen or a halogen, the gap in r²SCAN was typically 30 to 50% narrower than HSE06's, which may itself be too wide."], "caution": "Some of these results are doubtful; see the notes after them.", "values": {"mean_surface_energy_J_per_m2": 1.15, "ionisation_energy_eV": null, "electron_affinity_eV": null, "mean_tensile_surface_stress_averaged_over_directions_N_per_m": -0.6, "outer_atoms_move_out_from_slab_middle_A": [{"O": -0.14}, {"O": 0.6}]}, "structure": {"cell": {"a": 7.73, "b": 5.743, "c": 7.73, "beta": 97.72}, "sites": [["Au", "4c", 0.25, 0.25, 0], ["P", "4e", 0, 0.0757, 0.25], ["O", "8f", 0.0205, 0.2267, 0.0882], ["O", "8f", 0.1693, 0.069, 0.7858]], "relaxed_in": "r²SCAN", "starting_structure": "a calculated one from the Materials Project", "slab": {"atoms": 120, "thickness_A": 23.0, "surface_cell": {"a": 7.73, "b": 9.63, "gamma": 83.8}}}, "ground_state": {"method": "r²SCAN", "program": "dft", "energy_above_hull_meV_per_atom": 0, "magnetic_order": "none"}, "notes_on_the_results": {"notes": ["Once relaxed, the slab seems to have an electric field inside, which tilts its levels from one face to the other. So its levels are unreliable, and aren't given as values.", "Relaxing forms new P–O bonds of 1.65 Å in place of severed ones.", "It moves O atoms by up to 1.7 Å, so the values are of a face that has rearranged, and may no longer end as it was cut.", "The slab has a gap of at most 0.2 eV, because its faces have states of their own or charge passes between them. Moments or a larger reconstruction could widen the gap and lower the energy.", "Another cut of this face gives 1.11 J/m²."]}, "run_times": {"this_property": ["The learned potential PET-OMat, first guess at the structure, which DFT may not use (12 atoms): 15 s on 4 vCPUs (AMD EPYC).", "The learned potential PET-OMat, screening and relaxations of candidate slabs, 3 runs (at most 128 atoms): from 2.9 min (1 face) to 12 min (14 faces) on 16 vCPUs (AMD EPYC), summing to 20 min.", "r²SCAN relaxation in a fixed cell (36 atoms, 8 k-points, cell with vacuum, 6 steps): 81 s on 4 vCPUs (Intel Xeon 6975P-C).", "r²SCAN relaxation in a fixed cell (60 atoms, 8 k-points, cell with vacuum, 7 steps): 5 s on one H100 GPU.", "r²SCAN relaxation in a fixed cell, 8 runs (cell with vacuum): from 46 s (48 atoms, 9 k-points, 8 steps) to 15 min (120 atoms, 20 k-points, 10 steps) on 16 vCPUs (Intel Xeon), summing to 44 min.", "r²SCAN single point, 6 runs: from 6 s (12 atoms, 90 k-points) to 76 s (60 atoms, 15 k-points, cell with vacuum) on 4 vCPUs, summing to 3.2 min.", "r²SCAN single point, 17 runs: from 12 s (24 atoms, 54 k-points) to 8.8 min (120 atoms, 48 k-points, cell with vacuum) on 16 vCPUs (Intel Xeon), summing to 44 min.", "r²SCAN single point with band energies, 3 runs (cell with vacuum): from 37 s (60 atoms, 15 k-points, bands at 29 k-points) to 9.8 min (120 atoms, 42 k-points, bands at 17 k-points) on 16 vCPUs, summing to 12 min.", "r²SCAN single point with band energies, 2 runs (12 atoms, bands at 1 k-point): 7 s (48 k-points) and 8 s (63 k-points) on 4 vCPUs (Intel Xeon).", "HSE06 single point with band energies (12 atoms, 63 k-points, bands at 3 k-points): 16 s on 16 vCPUs (Intel Xeon).", "HSE06 single point, 4 runs (cell with vacuum): from 69 s (36 atoms, 6 k-points) to 9.2 min (72 atoms, 10 k-points) on 16 vCPUs (Intel Xeon), summing to 20 min.", "Together these used 38 vCPU-hours and 5 s of an H100.", "These runs were for 5 cuts of its faces together."]}}